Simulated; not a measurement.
{"formula": "Na3PtSc3O8", "space_group": "R-3m", "property": "relaxed structure and formation energy", "method": {"name": "r²SCAN", "program": "dft", "known_error": "On oxides and halides in our tests, it missed measured formation enthalpies by 0.07 eV per atom and volumes by 1% on average. Its competing phases and elements may have used any of our builds. Put on one zero, their energies agreed within 0.13 meV per atom in nine of ten, but about one magnetic run in fifty ended in another state."}, "notes": ["A learned potential took the relaxation's first steps, and DFT finished it. No distortion of lower symmetry was looked for, except any that an order of spins or orbitals brings, so the crystal may be unstable against one.", "The values with spin–orbit coupling rest on a further run, with no atom moved. All the others leave it out.", "The hull is built from a list of measured and predicted phases of these elements, in the same method. Most of those were relaxed by a learned potential and then loosely by DFT, which in a few left the potential's cell as it was.", "In our tests the cohesive energies of 22 transition metals missed by 0.4 eV per atom on average, and a compound carries its elements' errors in proportion.", "A label such as O1 counts that element's sites, in the structure's order.", "The formation energy is relative to bcc Na, fcc Pt, hcp Sc (ferromagnetic in r²SCAN, unlike the real metal; the moments lower that metal by about 40 meV per Sc atom) and O₂ molecules.", "Our list of phases has no other structure of this formula, so none was compared.", "In our tests on compounds of Rh, Ir, Pd, Pt or Au with oxygen or a halogen, the gap in r²SCAN was typically 30 to 50% narrower than HSE06's, which may itself be too wide.", "With spin–orbit coupling a gap in r²SCAN is usually too narrow, so it needn't be nearer the real one than the gap without."], "structure": {"cell": {"a": 6.255, "c": 16.279}, "sites": [["Na", "9d", 0.5, 0, 0.5], ["Pt", "3a", 0, 0, 0], ["Sc", "9e", 0.5, 0, 0], ["O", "6c", 0, 0, 0.2666], ["O", "18h", 0.1613, 0.8387, 0.0666]], "relaxed_in": "r²SCAN", "before_relaxation": {"source": "a calculated one from the Alexandria database", "space_group": "R-3m", "cell": {"a": 6.312, "c": 16.559}, "sites": [["Na", "9d", 0.5, 0, 0.5], ["Pt", "3a", 0, 0, 0], ["Sc", "9e", 0.5, 0, 0], ["O", "6c", 0, 0, 0.2672], ["O", "18h", 0.1619, 0.8381, 0.0664]]}}, "values": {"formation_energy_eV_per_atom": -2.635, "energy_above_hull_meV_per_atom": 16, "cohesive_energy_eV_per_atom": 5.55, "band_gap_eV": 2.47, "gap_is_direct": true, "least_direct_gap_eV": 2.47, "density_g_per_cm3": 4.76, "volume_Å3_per_atom": 12.26, "magnetic_order": "none", "formation_energy_with_spin_orbit_eV_per_atom": -2.641, "band_gap_with_spin_orbit_eV": 2.37, "least_direct_gap_with_spin_orbit_eV": 2.37, "dimensions_of_bonding": 3, "is_polar": false, "nearest_neighbours_Å": {"Pt–O": 2.06, "Sc–O": 2.11, "Na–O": 2.41}, "neighbours": {"Na": "6 O (4 at 2.41 and 2 at 2.43 Å) [NaO₆ octahedron, angles 78 to 102°]", "Pt": "6 O at 2.06 Å [PtO₆ octahedron, angles 85 to 95°]", "Sc": "6 O (2 at 2.11 and 4 at 2.13 Å) [ScO₆ octahedron, angles 82 to 98°]", "O1": "3 Sc at 2.11 Å and 3 Na at 2.43 Å", "O2": "1 Pt at 2.06 Å, 2 Sc at 2.13 Å and 2 Na at 2.41 Å"}, "shortest_distances_of_other_pairs_Å": {"Na–Na": 3.13, "Pt–Sc": 3.13, "Sc–Sc": 3.13, "Na–Pt": 3.26, "Na–Sc": 3.26}, "lowest_mixture_of_other_formulas": [{"formula": "Na2PtO3", "space_group": "Fddd", "share_of_atoms": 0.4, "formation_energy_eV_per_atom": -1.335, "structure_is_from": "the Materials Project"}, {"formula": "Sc2O3", "space_group": "Ia-3", "share_of_atoms": 0.333, "formation_energy_eV_per_atom": -3.857, "structure_is_from": "the Materials Project"}, {"formula": "NaScO2", "space_group": "R-3m", "share_of_atoms": 0.267, "formation_energy_eV_per_atom": -3.114, "structure_is_from": "the Materials Project"}], "energy_above_that_mixture_meV_per_atom": 16}, "notes_on_the_results": {"notes": ["Through its 6 O, Na shares edges with 4 Na, 2 Pt and 4 Sc, and corners with 6 Sc. Through its 6 O, Pt shares edges with 6 Na and 6 Sc. Through its 6 O, Sc shares edges with 4 Na, 2 Pt and 4 Sc, and corners with 6 Na.", "No moments survive from a start with parallel spins.", "The band gap is direct, at the zone-boundary point k = (0, 0.5, 1). Here k is in the reciprocal axes of the conventional cell."]}, "run_times": {"relaxation_and_ground_state": ["The learned potential PET-MAD, first guess at the structure, which DFT may not use (15 atoms): 12 s on 4 vCPUs (AMD EPYC).", "r²SCAN single point, 3 runs (15 atoms): from 10 s (50 k-points) to 29 s (6×6×6 k-mesh) on 4 vCPUs (Intel Xeon), summing to 51 s.", "r²SCAN relaxation (15 atoms, 4×4×4 k-mesh, 6 steps): 25 s on 4 vCPUs (Intel Xeon).", "r²SCAN single point with band energies, 3 runs (15 atoms, 4×4×4 k-mesh): from 10 s (bands at 11 k-points) to 31 s (bands at 60 k-points) on 4 vCPUs (Intel Xeon), summing to 60 s.", "r²SCAN+SOC single point with band energies, 2 runs (15 atoms, 50 k-points): 9 s (bands at 8 k-points) and 14 s (with a search for the band edges over many further k-points) on 16 vCPUs (Intel Xeon).", "Together these used 16 vCPU-minutes."]}}